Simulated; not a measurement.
{"formula": "BaCo(SeO3)2", "space_group": "Pnma", "property": "surface energy and band edges", "of": {"face": "(1 0 1)", "termination": "Co, with O at 0.40 Å, 2 O at 0.85 Å and Se at 1.28 Å beneath it as cut"}, "method": {"name": "r²SCAN+U (U = 2.3 eV on Co) on a slab, with HSE06 for the band edges that are marked so", "program": "dft", "known_error": "Magnets with a gap are untested, and on ten faces of other crystals ionisation energies were on average 0.8 eV too low in r²SCAN and 0.4 eV off in HSE06, and up to 1.7 and 1.1 too low. No slab in those tests had a U."}, "notes": ["The slab was started in the crystal's magnetic order, and no other was tried at the face.", "The band edges are the crystal's own, and leave out the face's states in the gap.", "The moments are sizes, for each element's outermost atoms, however deep those lie. Each is within a sphere whose radius is about 0.4 of its atom's shortest bond, so a change in that bond at the face changes the value by that alone.", "The cut isn't flat, but goes round some atoms.", "The slab is bare and stoichiometric. A learned potential (PET-OMat) chose its cut and starting positions, from which r²SCAN+U relaxed it, with its middle held. A reconstruction may have been missed.", "The remaining notes are on the crystal's structure and ground state.", "In our tests on oxides, the gap in r²SCAN with a U missed measured ones by 0.5 eV on average, and was about as often too wide as too narrow.", "r²SCAN+U can choose the wrong magnetic order, or give one to a crystal that really has none."], "caution": "Some of these results are doubtful; see the notes after them.", "structure": {"cell": {"a": 15.088, "b": 5.497, "c": 7.28}, "sites": [["Ba", "4c", 0.1178, 0.25, 0.0759], ["Co", "4c", 0.3754, 0.25, 0.2066], ["Se", "4c", 0.0149, 0.25, 0.6285], ["Se", "4c", 0.2314, 0.25, 0.5323], ["O", "4c", 0.3429, 0.25, 0.4862], ["O", "4c", 0.4065, 0.25, 0.9281], ["O", "8d", 0.0242, 0.0117, 0.7791], ["O", "8d", 0.2262, 0.0094, 0.6789]], "relaxed_in": "r²SCAN+U (U = 2.3 eV on Co)", "starting_structure": "a calculated one from the Materials Project", "slab": {"atoms": 120, "thickness_A": 19.7, "surface_cell": {"a": 5.5, "b": 16.75, "gamma": 90.0}}}, "values": {"surface_energy_J_per_m2": 0.43, "ionisation_energy_eV": 6.28, "electron_affinity_eV": 2.75, "ionisation_energy_hse06_eV": 6.73, "electron_affinity_hse06_eV": 2.29, "gap_at_face_eV": 3.17, "filled_surface_states_above_valence_top_eV": 0.18, "empty_surface_states_below_conduction_bottom_eV": 0.18, "tensile_surface_stress_averaged_over_directions_N_per_m": 0.4, "outer_atoms_move_out_from_slab_middle_A": {"Co": -0.93}, "moment_within_spheres_of_topmost_atoms_μB": {"Co": 2.52}, "their_moment_within_spheres_in_the_crystal_μB": {"Co": 2.62}}, "ground_state": {"method": "r²SCAN+U", "program": "dft", "energy_above_hull_meV_per_atom": 0, "magnetic_order": "antiferromagnetic"}, "notes_on_the_results": {"notes": ["Those differ slightly, which adds to the error of any difference between the runs, and can by itself fail a check.", "Relaxing moves O atoms by up to 1.7 Å, so the values are of a face that has rearranged, and may no longer end as it was cut.", "In HSE06 the crystal and the slab may have their open shells in different states, so its band edges are less sure.", "The cut breaks 8.7 Co–O (2.08 to 2.16 Å) and 2.2 Ba–Se (3.74 Å) bonds per nm², besides 4.3 Ba–O (3.57 to 3.58 Å) contacts, for the two new faces together.", "In the slab's middle, the orbitals that have a U started from the crystal's own filling. Near its faces they went on from a thinner slab's, which had started from that too. The free atoms were slightly shaken. Some or all of the outer Co ions ended in another filling than the crystal's. The outer ions' other fillings weren't searched, and one may lie lower.", "Another cut of this face gives 0.44 J/m²."]}, "run_times": {"this_property": ["The learned potential PET-OMat, first guess at the structure, which DFT may not use (40 atoms): 14 s on 4 vCPUs (AMD EPYC).", "The learned potential PET-OMat, screening and relaxations of candidate slabs, 4 runs: from 3.0 min (at most 96 atoms, 1 face) to 16 min (at most 200 atoms, 8 faces) on 16 vCPUs, summing to 30 min.", "r²SCAN+U relaxation in a fixed cell, with its SCF unconverged (80 atoms, 3 k-points, spin-polarised, cell with vacuum): 22 min on 16 vCPUs (AMD EPYC).", "r²SCAN+U relaxation in a fixed cell (80 atoms, 3 k-points, spin-polarised, cell with vacuum, 8 steps): 73 min on 32 vCPUs (AMD EPYC).", "r²SCAN+U single point, 13 runs (spin-polarised): from 23 s (40 atoms, 6 k-points, cell with vacuum) to 5.9 min (120 atoms, 8 k-points, cell with vacuum) on 16 vCPUs (AMD EPYC), summing to 27 min.", "r²SCAN+U relaxation in a fixed cell, 9 runs (spin-polarised): from 92 s (40 atoms, 24 k-points, 6 steps) to 8.9 min (120 atoms, 3 k-points, cell with vacuum, 6 steps) on 16 vCPUs (AMD EPYC), summing to 45 min.", "r²SCAN+U single point with band energies, 5 runs (spin-polarised): from 18 s (40 atoms, 8 k-points, bands at 1 k-point) to 18 min (120 atoms, 8 k-points, bands at 22 k-points, cell with vacuum) on 16 vCPUs (AMD EPYC), summing to 40 min.", "HSE06 single point (40 atoms, 8 k-points, spin-polarised): 3.0 min on 16 vCPUs (AMD EPYC).", "HSE06 single point, 2 runs (80 atoms, 3 k-points, spin-polarised, cell with vacuum): 2.7 to 5.7 h each on 32 vCPUs (AMD EPYC).", "HSE06 single point (40 atoms, 6 k-points, spin-polarised, cell with vacuum): 61 min on 16 vCPUs (AMD EPYC).", "Together these used 369 vCPU-hours.", "These runs were for 4 cuts of its faces together."]}}